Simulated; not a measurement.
{"formula": "AcCl3", "space_group": "P6_3/m", "property": "point defect", "of": {"defect": "O on Cl's site"}, "method": {"name": "r²SCAN+rVV10 supercell at one k-point, searched from several starting structures in PBEsol, corrected for its size, and set against HSE06's band edges", "program": "VASP 6.6.1, with our DFT code for the band edges and the permittivity, and pydefect 0.10.1 for the correction", "known_error": "Twenty-four acceptors' levels were 0.26 eV from measured ones on average, and mostly too deep; formation energies were 0.5 eV off for Schottky and Frenkel pairs, nearly all in halides, and a like calculation of neutral oxygen vacancies was 0.8 eV off."}, "notes": ["Charges from +3 to −1 were calculated, in a supercell of 48 atoms whose images lie 11.9 Å apart. There, at one mean-value k-point, away from Γ, VASP relaxed 15 defect structures with PBEsol, and then, with r²SCAN+rVV10, the best at each charge that the defect held. A relaxation stops, often at its first step in the second functional, once it is predicted to gain under 4 meV more in the first or 8 meV in the second, and that gain is counted. One that runs out of steps may have up to 50 meV left. The size correction (after Kumagai and Oba) uses a static permittivity of 7.0 to 9.3 by axis.", "The remaining notes are on the crystal's structure and ground state.", "The gap of a halide in r²SCAN+rVV10 is typically 25 to 35% too narrow, by our tests."], "caution": "Some of these results are doubtful; see the notes after them.", "values": {"host_band_gap_eV": 6.37, "stable_charges": [2, 1, 0, -1], "transition_levels": [{"charges": "+2/+1", "above_valence_band_eV": 0.19, "below_conduction_band_eV": 6.18}, {"charges": "+1/0", "above_valence_band_eV": 1.43, "below_conduction_band_eV": 4.94}, {"charges": "0/-1", "above_valence_band_eV": 1.7, "below_conduction_band_eV": 4.67}], "formation_energy_with_fermi_level_at_valence_band_top_eV": {"+2": 0.32, "+1": 0.51, "0": 1.94, "-1": 3.64}, "formation_energy_with_fermi_level_in_mid_gap_eV": 0.46, "growth_for_these_energies": {"favours_the_defect": "most", "chemical_potentials_from_elements_at_0_K_eV": {"O": -1.33, "Cl": -1.2}, "in_equilibrium_with": ["Cl₂ gas at 1000 K and 1 bar", "solid AcOCl from the Materials Project"]}, "unpaired_electrons": {"+2": 1, "+1": 0, "0": 1, "-1": 0}, "capture_of_a_carrier": {"charge_before": 0, "captures": "electron", "zero_phonon_line_eV": 4.67, "relaxation_energy_eV": 1.71, "mean_phonon_energy_meV": 20, "huang_rhys_factor": 85.5, "classical_barrier_to_nonradiative_capture_eV": 1.28, "emission_peak_if_radiative_eV": 2.96, "emission_width_at_300_K_eV": 0.72}}, "structure": {"cell": {"a": 7.615, "c": 4.553}, "sites": [["Ac", "2c", "1/3", "2/3", 0.25], ["Cl", "6h", 0.3861, 0.0867, 0.25]], "relaxed_in": "r²SCAN+rVV10", "starting_structure": "a measured one from the Crystallography Open Database"}, "ground_state": {"method": "r²SCAN+rVV10", "program": "our DFT code", "energy_above_hull_meV_per_atom": 0, "magnetic_order": "none"}, "notes_on_the_results": {"notes": ["Aligned by the mean electrostatic potential, HSE06's valence-band top lies 0.57 eV below r²SCAN+rVV10's, and its conduction-band bottom 0.22 eV above r²SCAN+rVV10's, whose gap is 5.58 eV with the supercell's settings. These values leave out spin–orbit coupling, which narrows the ground state's gap by 0.05 eV. Unless it is said below, a deep level stays put while those edges move, so its depth changes by that edge's shift.", "At a charge of −1, it has 3 Ac at 2.40 to 2.45 Å and 6 Cl at 3.02 to 3.71 Å, where Cl had 3 Ac at 3.02 to 3.04 Å and 8 Cl at 3.50 Å (of which 2 Cl are now 3.85 Å away), and lies 0.7 Å off the site. At a charge of 0, with one unpaired electron and 83% of the atoms' spin on one O, it has 3 Ac at 2.65 to 2.70 Å and 5 Cl at 2.65 to 3.70 Å, where Cl had 3 Ac at 3.02 to 3.04 Å and 8 Cl at 3.50 Å (of which 3 Cl are now 3.72 to 3.84 Å away), and lies 0.8 Å off the site. At a charge of +1, it has 4 Cl at 1.68 to 3.56 Å and 2 Ac at 2.61 Å, where Cl had 3 Ac at 3.02 to 3.04 Å and 8 Cl at 3.50 Å (of which 1 Ac is now 4.28 Å away and 4 Cl are now 4.11 to 5.24 Å away), and lies 1.9 Å off the site. At a charge of +2, with one unpaired electron and 57% of the atoms' spin on one O, it has 4 Cl at 1.62 to 3.67 Å and 2 Ac at 2.88 to 2.93 Å, where Cl had 3 Ac at 3.02 to 3.04 Å and 8 Cl at 3.50 Å (of which 1 Ac is now 4.63 Å away and 4 Cl are now 4.59 to 5.85 Å away), and lies 2.5 Å off the site, and one Cl atom has moved 0.7 Å away from the defect's site.", "At a charge of 0 the defect can capture an electron from the conduction-band bottom, which frees 4.67 eV. The atoms then move, by 7.4 amu^½ Å in mass-weighted distance, and give 1.71 eV to phonons, so the emission peaks at 2.96 eV. Of that relaxation, 0.34 eV is the correction for the cell's size, mostly for the ions' polarisation beyond it. The motion and its forces are only those within the cell. By the forces that set off that motion, the phonons' mean energy is 20 meV, and so the Huang–Rhys factor is 85. That makes the band 0.44 eV wide at half its height in the cold, and 0.72 eV at 300 K. The two states' parabolas cross 1.3 eV up, which is the classical barrier to capture without light. Any error in HSE06's gap passes into these energies. Stiff modes rule the phonons' mean energy, so the Huang–Rhys factor is a lower bound. In our tests in GaN, this method's emission peaks were 0.15 to 0.9 eV too low.", "That near the valence-band top, and at so high a charge, (+2/+1) may not lie in the gap at all, given the error of the correction for the cell's size.", "Cl₂ and O₂ are taken as no richer than at 1000 K and 1 bar, and all else is at 0 K. With the Fermi level less than 2.73 eV below the conduction-band bottom its energy is below zero, so it would form until it had pushed the Fermi level back.", "The level (+2/+1) lies inside r²SCAN's own valence band, and would leave the gap if it moved with that edge to HSE06's. By this method, the last hole at a charge of +2 is bound hardly more deeply, if at all, than one that traps itself in the perfect crystal, which gains 0.78 eV with its self-interaction avoided. So it may belong or pass to the host, and that charge may not be stable. At a charge of +2 it has moved so far that it is really an interstitial beside a vacancy. Only the nearest neighbours are listed, so longer bonds may be left out. HSE06 often makes so wide a gap too narrow, by a few tenths of an eV or, in the widest, by over 2 eV, so levels may lie further from one edge or both than is given, and one just inside the true gap may be missed. The edges' error also passes into the formation energies of charged states, and of those with a shallow or localised carrier.", "The remaining notes are on the crystal's structure and ground state.", "Learned potentials relaxed some other structures of this formula and put them higher, and DFT didn't calculate them, so one may still be lower."]}, "run_times": {"this_property": ["Our DFT code, r²SCAN single point, 2 runs (8 atoms): 4 s (45 k-points) and 9 s (200 k-points) on 4 vCPUs (AMD EPYC).", "Our DFT code, r²SCAN single point with band energies, 3 runs (8 atoms): from 4 s (45 k-points, bands at 11 k-points) to 10 s (112 k-points, bands at 4 k-points) on 4 vCPUs (AMD EPYC), summing to 23 s.", "Our DFT code, HSE06 single point with band energies (8 atoms, 36 k-points, bands at 1 k-point): 40 s on 16 vCPUs (AMD EPYC).", "Our DFT code, r²SCAN DFPT Γ-point phonons, permittivity and Born charges with their ground state (8 atoms, 45 k-points, 96-point k-mesh for the field's response in a reduced basis, 640-point k-mesh for the sum of the electric susceptibility): 2.0 min on 16 vCPUs (AMD EPYC).", "pydefect, finite-size charge corrections, 17 runs: 2 to 3 s each on 4 vCPUs (Intel Xeon), summing to 39 s.", "Its runs, timed or not, include those on the perfect crystal, and any on an element, but not those behind its hull of competing phases."]}}